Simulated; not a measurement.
{"formula": "La2Pt4Ge3Bi", "space_group": "P-4m2", "property": "Bader charges", "method": {"name": "r²SCAN, with Bader's analysis of the density", "program": "our DFT code", "known_error": "In our tests on over 100 crystals, our DFT code's and VASP's mean charges of an element differed by 0.01 e in the median, and by about 0.3 e at most, in perchlorates, where our DFT code's match a calculation with all the electrons."}, "notes": ["Sites are numbered by element in the order of the structure's list, and are given only where an element's atoms differ by 0.05 e or more.", "A Bader charge is not an oxidation state: in a salt it's usually smaller, and in an alloy it also counts how the atoms share the space.", "Our own script averages the atoms' charges, and gives any maximum of the density on a bond between two like atoms of a non-metal or metalloid to those atoms.", "Electrons between the atoms, as in an electride, count as an atom's unless the density has a maximum there.", "The values leave out spin–orbit coupling."], "structure": {"cell": {"a": 4.444, "c": 10.569}, "sites": [["La", "2g", 0, 0.5, 0.2336], ["Pt", "1a", 0, 0, 0], ["Pt", "1b", 0.5, 0.5, 0], ["Pt", "2g", 0, 0.5, 0.6497], ["Ge", "1c", 0.5, 0.5, 0.5], ["Ge", "2g", 0, 0.5, 0.8804], ["Bi", "1d", 0, 0, 0.5]], "relaxed_in": "r²SCAN", "starting_structure": "a calculated one from the Alexandria database"}, "values": {"mean_charges_e": {"La": 1.67, "Pt": -1.09, "Ge": 0.22, "Bi": 0.35}, "charges_of_unlike_sites_e": {"Pt1": -0.96, "Pt2": -0.96, "Pt3": -1.22, "Ge1": 0.06, "Ge2": 0.3}, "mean_basin_volumes_Å3": {"La": 21.6, "Pt": 23.5, "Ge": 16.4, "Bi": 22.4}}, "ground_state": {"method": "r²SCAN", "program": "our DFT code", "energy_above_hull_meV_per_atom": 91, "magnetic_order": "none"}, "run_times": {"this_property": ["Our DFT code, r²SCAN single point with Bader charges (10 atoms, 432 k-points): 66 s on 4 vCPUs (Intel Xeon)."]}}